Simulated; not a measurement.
{"formula": "RbSc5S8", "space_group": "C2/m", "property": "Bader charges", "method": {"name": "r²SCAN, with Bader's analysis of the density", "program": "our DFT code", "known_error": "In our tests on over 100 crystals, our DFT code's and VASP's mean charges of an element differed by 0.01 e in the median, and by about 0.3 e at most, in perchlorates, where our DFT code's match a calculation with all the electrons."}, "notes": ["Sites are numbered by element in the order of the structure's list, and are given only where an element's atoms differ by 0.05 e or more.", "A Bader charge is not an oxidation state: in a salt it's usually smaller, and in an alloy it also counts how the atoms share the space.", "Our own script averages the atoms' charges, and gives any maximum of the density on a bond between two like atoms of a non-metal or metalloid to those atoms.", "The remaining notes are on the crystal's structure and ground state.", "The gap in r²SCAN is typically 20 to 30% too narrow, by our tests."], "structure": {"cell": {"a": 19.138, "b": 3.737, "c": 9.231, "beta": 104.64}, "sites": [["Rb", "2a", 0, 0, 0], ["Sc", "2d", 0, 0.5, 0.5], ["Sc", "4i", 0.1563, 0, 0.4604], ["Sc", "4i", 0.2043, 0, 0.8417], ["S", "4i", 0.078, 0, 0.6495], ["S", "4i", 0.2668, 0, 0.3487], ["S", "4i", 0.3309, 0, 0.0096], ["S", "4i", 0.4168, 0, 0.6824]], "relaxed_in": "r²SCAN", "starting_structure": "a calculated one from the Alexandria database"}, "values": {"mean_charges_e": {"Rb": 0.86, "Sc": 1.87, "S": -1.28}, "charges_of_unlike_sites_e": {"S1": -1.28, "S2": -1.34, "S3": -1.24, "S4": -1.26}, "mean_basin_volumes_Å3": {"Rb": 29.2, "Sc": 10.1, "S": 30.0}}, "ground_state": {"method": "r²SCAN", "program": "our DFT code", "energy_above_hull_meV_per_atom": 3, "magnetic_order": "none"}, "run_times": {"this_property": ["Our DFT code, r²SCAN single point with Bader charges (14 atoms, 144 k-points): 11 s on 16 vCPUs (Intel Xeon)."]}}